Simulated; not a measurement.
{"material": "amorphous As₃₅In₁₇Se₄₈", "nominal_atomic_percent": {"As": 35.0, "In": 17.0, "Se": 48.0}, "how_its_cells_were_made": "A learned potential (a NEP) cooled 6 melts of about 100 atoms (starting temperature 1200 K) at 0.7 K/ps, under 0.3 GPa, and another, PET-MAD, annealed them. VASP, in r²SCAN+rVV10 without spin, then relaxed each glass's atoms and volume at 0 K. The melts were cooled under a load, which was chosen to bring six trial glasses near their measured densities. So fast a quench leaves more disorder than a real glass has, and the composition may really crystallise or unmix.", "cell": "Number 2 of 6. One cell's values scatter about the glass's.", "atoms_in_the_cell": {"As": 35, "In": 17, "Se": 48}, "structure": {"method": "A learned potential's quench, last relaxed in r²SCAN+rVV10 by our DFT code.", "cubic_cell_side_angstrom": 14.038, "positions_angstrom": {"As": [[3.3, 5.86, 9.27], [11.62, 2.08, 11.13], [9.72, 10.52, 7.66], [3.39, 13.76, 2.1], [7.16, 8.47, 13.51], [13.63, 12.03, 11.35], [8.45, 0.59, 12.56], [13.94, 2.03, 12.01], [4.5, 8.02, 6.21], [8.54, 13.44, 10.46], [1.59, 8.93, 8.42], [0.55, 10.51, 2.83], [6.09, 4.63, 2.44], [7.36, 9.5, 4.53], [8.93, 11.24, 5.4], [10.16, 9.36, 0.6], [3.97, 8.19, 8.67], [11.49, 0.64, 1.12], [10.88, 0.34, 12.75], [3.75, 1.98, 5.75], [10.23, 12.66, 1.67], [5.51, 9.03, 11.73], [8.75, 8.27, 7.08], [13.43, 4.58, 5.07], [9.73, 2.23, 1.69], [4.99, 6.43, 1.09], [5.46, 10.39, 5.99], [8.44, 1.52, 9.12], [1.56, 8.84, 10.94], [11.97, 0.7, 9.01], [11.27, 12.03, 12.12], [11.78, 11.23, 0.38], [13.43, 9.61, 11.83], [7.65, 13.32, 5.84], [2.82, 3.38, 3.85]], "In": [[10.13, 7.3, 11.38], [3.37, 11.99, 12.33], [4.85, 10.34, 1.54], [11.5, 11.72, 4.81], [5.33, 3.15, 10.5], [2.33, 4.29, 12.5], [2.21, 1.17, 9.59], [1.93, 7.16, 3.15], [10.55, 1.65, 5.69], [0.34, 1.05, 6.21], [9.45, 5.23, 4.9], [12.93, 8.37, 5.45], [13.08, 6.41, 9.71], [7.21, 1.14, 1.61], [6.0, 12.77, 9.47], [9.54, 5.79, 0.61], [7.44, 5.18, 8.38]], "Se": [[13.29, 6.37, 3.52], [0.08, 13.73, 8.59], [0.69, 3.41, 10.21], [3.71, 9.35, 13.35], [5.33, 0.47, 3.31], [7.23, 10.87, 2.53], [7.85, 3.59, 10.7], [10.71, 6.95, 6.46], [4.37, 5.69, 11.45], [1.02, 8.81, 1.28], [7.83, 6.31, 12.67], [4.77, 13.05, 0.24], [8.16, 12.88, 0.3], [12.16, 10.51, 7.07], [2.86, 5.37, 1.02], [2.6, 13.97, 5.39], [8.22, 3.6, 6.44], [3.18, 11.56, 3.12], [11.03, 5.08, 10.31], [1.33, 9.4, 4.87], [11.49, 7.43, 13.94], [0.44, 6.97, 7.55], [6.16, 11.32, 11.76], [11.35, 3.65, 3.97], [6.16, 1.18, 8.37], [6.31, 6.52, 6.05], [10.32, 3.53, 13.82], [8.15, 6.21, 2.78], [6.33, 3.42, 0.45], [9.49, 13.76, 7.34], [8.17, 7.55, 9.32], [6.67, 10.62, 8.05], [0.77, 6.7, 11.65], [4.61, 7.97, 2.91], [3.31, 12.68, 9.73], [3.61, 1.83, 11.87], [2.18, 2.74, 7.42], [4.88, 4.38, 8.2], [0.94, 12.33, 13.31], [12.22, 2.6, 7.55], [8.56, 0.72, 4.15], [2.64, 5.41, 5.06], [0.07, 3.65, 13.73], [12.0, 9.72, 3.25], [8.99, 9.74, 12.54], [11.91, 8.89, 10.09], [0.45, 2.74, 3.86], [12.45, 0.01, 4.47]]}}, "density": {"method": "The volume that VASP's r²SCAN+rVV10 gave after the learned potential's quench.", "known_error": "It was about 4% under the measured density in 32 chalcogenide glasses and films.", "g_per_cm3": 5.02}, "thermal_conductivity": {"method": "Calculated by the harmonic theory of Allen and Feldman, in r²SCAN+rVV10 without spin, by our plane-wave PAW DFT code. That relaxed the cell's atoms again at its volume, to 0.003 eV/Å, and found its force constants by perturbation theory, at 300 eV and Γ. They were interpolated to 4×4×4 wavevectors, with the long-ranged forces of the Born charges. A mode's diffusivity sums its couplings to the others by the heat flux, and we gave that sum's delta function a Gaussian's standard deviation of 0.41 meV, which is four spacings of the lower half of the modes. The modes have Bose–Einstein statistics, and the structure is frozen at every temperature. Anharmonicity, the long free paths of sound waves, any electrons' heat and a film's interfaces are left out.", "known_error": "It usually reads low, and it failed its check on changes. For about 35 chalcogenide glasses and films at room temperature, it gave a median of about 0.75 of the measured value, and 0.6 to 1.15 for eight in ten. Most bulk selenides read about 0.7, as did Ge₂Sb₂Te₅, the best-measured film, while one laboratory's films and two Te-rich glasses mostly read high. It followed the changes among bulk Ge–Ga–Se glasses, but among like tellurides it did worse than assuming none. Other temperatures are unchecked, and many such glasses soften or crystallise below 600 K.", "at_300_k_w_per_m_k": 0.189, "along_x_y_and_z_at_300_k_w_per_m_k": [0.204, 0.195, 0.167], "by_temperature_w_per_m_k": {"100 K": 0.168, "150 K": 0.18, "200 K": 0.185, "250 K": 0.187, "300 K": 0.189, "400 K": 0.19, "500 K": 0.191, "600 K": 0.191}}, "dielectric_response": {"method": "Perturbation theory in r²SCAN+rVV10 by our DFT code, on one shifted k-point, with the ions' part from the harmonic modes at Γ. One soft mode can dominate that part in a cell.", "known_error": "These weren't checked against measurements, and defect levels in a quenched cell's gap can inflate them. In 99 chalcogenide cells the electronic constant was a median 6% above that of a method in VASP, and the static one 9%. In this cell, the program warned that the k-points may be too few for this response.", "electronic_dielectric_constant": 9.9, "static_dielectric_constant": 19.0, "mean_born_charges_e": {"As": 0.85, "In": 3.34, "Se": -1.8}}, "run_times": ["r²SCAN+rVV10 relaxation, perturbation theory with a field and Allen–Feldman sums in our DFT code (100 atoms): 937 s on 16 vCPUs (AMD EPYC)."]}